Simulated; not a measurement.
{"formula": "CsUO2(NO3)3", "space_group": "R-3c", "property": "electric field gradients and quadrupole couplings", "method": {"name": "r²SCAN", "program": "dft", "known_error": "In our tests on 74 crystals, 83 quadrupole couplings of various elements lay typically 10% from the measured ones, and within 25% four times in five, though small ones can be far off."}, "notes": ["The gradients are for atoms at rest. Vzz is the tensor's principal value of largest size. A coupling is the size of eQVzz/h, for the isotope's tabulated quadrupole moment Q (Stone, IAEA, INDC(NDS)-0833, 2021). A site's number counts its element's sites in the structure's order. The gradients are calculated with harder PAW data than usual, which can change the gradients at elements other than U by about a tenth.", "Spin–orbit coupling is left out, which can move the gradients at and beside U. In our tests it moved some heavy elements' by next to nothing, and Bi's in Bi₂Se₃ by over half.", "The remaining notes are on the crystal's structure and ground state.", "Where empty 5f levels set the gap, that in r²SCAN can be far narrower than a hybrid functional's, and we haven't tested it against measurement.", "With spin–orbit coupling a gap in r²SCAN is usually too narrow, so it needn't be nearer the real one than the gap without."], "caution": "Some of these results are doubtful; see the notes after them.", "structure": {"cell": {"a": 9.688, "c": 19.514}, "sites": [["Cs", "6b", 0, 0, 0], ["U", "6a", 0, 0, 0.25], ["N", "18e", 0.3012, 0, 0.25], ["O", "12c", 0, 0, 0.1595], ["O", "18e", 0.4262, 0, 0.25], ["O", "36f", 0.0384, 0.4999, 0.9123]], "relaxed_in": "r²SCAN", "starting_structure": "a calculated one from the Materials Project"}, "values": {"sites": {"Cs": {"Vzz_1e21_V_per_m2": -7.22, "asymmetry": 0.0, "isotope": "133Cs", "quadrupole_coupling_size_MHz": 0.599, "highest_NQR_line_MHz": 0.128}, "U": {"Vzz_1e21_V_per_m2": 106, "asymmetry": 0.0, "Vzz_axis": "along c (towards a neighbouring O)"}, "N": {"Vzz_1e21_V_per_m2": 0.7, "asymmetry": 0.09, "isotope": "14N", "quadrupole_coupling_size_MHz": 0.346, "highest_NQR_line_MHz": 0.268}, "O1": {"Vzz_1e21_V_per_m2": 0.26, "asymmetry": 0.0, "isotope": "17O", "quadrupole_coupling_size_MHz": 0.162, "highest_NQR_line_MHz": 0.049}, "O2": {"Vzz_1e21_V_per_m2": -20.5, "asymmetry": 0.85, "isotope": "17O", "quadrupole_coupling_size_MHz": 12.7, "highest_NQR_line_MHz": 3.43}, "O3": {"Vzz_1e21_V_per_m2": 20.7, "asymmetry": 0.49, "isotope": "17O", "quadrupole_coupling_size_MHz": 12.8, "highest_NQR_line_MHz": 3.69}}}, "ground_state": {"method": "r²SCAN", "program": "dft", "energy_above_hull_meV_per_atom": 0, "magnetic_order": "none"}, "notes_on_the_results": {"notes": ["Where the asymmetry is near 1, Vzz's sign and axis say little."]}, "run_times": {"this_property": ["r²SCAN single point with electric field gradients (32 atoms, 80 k-points, 800 eV cutoff): 49 s on 16 vCPUs (AMD EPYC)."]}}